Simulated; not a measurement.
{"formula": "K3NS2O6·H2O", "space_group": "P-1", "property": "relaxed structure and formation energy", "method": {"name": "r²SCAN", "program": "dft", "known_error": "On oxides and halides in our tests, it missed measured formation enthalpies by 0.07 eV per atom and volumes by 1% on average. Its competing phases and elements may have used any of our builds. Put on one zero, their energies agreed within 0.13 meV per atom in nine of ten, but about one magnetic run in fifty ended in another state."}, "notes": ["The hull is built from a list of measured and predicted phases of these elements, in the same method. Most of those were relaxed by a learned potential and then loosely by DFT, which in a few left the potential's cell as it was.", "A label such as K1 counts that element's sites, in the structure's order.", "Our list of phases has no other structure of this formula, so none was compared.", "The gap in r²SCAN is typically 20 to 30% too narrow, by our tests."], "structure": {"cell": {"a": 6.727, "b": 7.881, "c": 8.194, "alpha": 98.49, "beta": 91.01, "gamma": 103.4}, "sites": [["K", "2i", 0.1692, 0.169, 0.4255], ["K", "2i", 0.1839, 0.5537, 0.7601], ["K", "2i", 0.2965, 0.1516, 0.9342], ["N", "2i", 0.2525, 0.6229, 0.1243], ["H", "2i", 0.2719, 0.7962, 0.5253], ["H", "2i", 0.4048, 0.9503, 0.6507], ["S", "2i", 0.1842, 0.8066, 0.1475], ["S", "2i", 0.3547, 0.5611, 0.2777], ["O", "2i", 0.0239, 0.808, 0.2686], ["O", "2i", 0.103, 0.8163, 0.9823], ["O", "2i", 0.2162, 0.5541, 0.4167], ["O", "2i", 0.2652, 0.897, 0.6075], ["O", "2i", 0.3609, 0.9587, 0.1999], ["O", "2i", 0.3805, 0.3838, 0.2141], ["O", "2i", 0.4458, 0.317, 0.6698]], "relaxed_in": "r²SCAN", "before_relaxation": {"source": "a measured one from the Crystallography Open Database", "space_group": "P-1", "cell": {"a": 6.762, "b": 7.978, "c": 8.126, "alpha": 97.86, "beta": 90.98, "gamma": 103.36}, "sites": [["K", "2i", 0.1677, 0.1736, 0.4236], ["K", "2i", 0.1871, 0.5556, 0.7591], ["K", "2i", 0.3016, 0.1555, 0.936], ["N", "2i", 0.2508, 0.6266, 0.1226], ["H", "2i", 0.291, 0.835, 0.538], ["H", "2i", 0.38, 0.938, 0.644], ["S", "2i", 0.1801, 0.8066, 0.1456], ["S", "2i", 0.3489, 0.5622, 0.2772], ["O", "2i", 0.0216, 0.8062, 0.2678], ["O", "2i", 0.0993, 0.8175, 0.9802], ["O", "2i", 0.2048, 0.5418, 0.4104], ["O", "2i", 0.2716, 0.9005, 0.6094], ["O", "2i", 0.3538, 0.957, 0.1976], ["O", "2i", 0.3861, 0.3936, 0.2097], ["O", "2i", 0.4596, 0.3143, 0.6625]]}}, "values": {"formation_energy_eV_per_atom": -1.563, "energy_above_hull_meV_per_atom": 92, "cohesive_energy_eV_per_atom": 4.08, "band_gap_eV": 5.51, "gap_is_direct": false, "least_direct_gap_eV": 5.57, "density_g_per_cm3": 2.46, "volume_Å3_per_atom": 13.91, "magnetic_order": "none", "dimensions_of_bonding": 3, "is_polar": false, "nearest_neighbours_Å": {"H–O": 0.97, "S–O": 1.47, "N–S": 1.6, "K–O": 2.65}, "neighbours": {"K1": "8 O at 2.65 to 2.99 Å", "K2": "7 O at 2.71 to 3.09 Å and 2 N at 2.96 and 3.17 Å", "K3": "8 O at 2.68 to 3.07 Å and 1 N at 3.22 Å", "N": "2 S at 1.60 and 1.61 Å (120° apart) and 3 K (1 at 2.96, 1 at 3.17 and 1 at 3.22 Å)", "H1 and H2": "1 O at 0.97 Å, facing 1 O at 1.91 to 1.93 Å (O–H···O 159 to 162°)", "S1 and S2": "3 O at 1.47 to 1.48 Å and 1 N at 1.60 to 1.61 Å", "O1": "1 S at 1.48 Å and 4 K at 2.80 to 2.88 Å", "O2, O3, O5, O6 and O7": "1 S at 1.47 to 1.48 Å and 3 K at 2.65 to 2.99 Å", "O4": "2 H at 0.97 Å (106° apart) and 4 K at 2.85 to 3.09 Å"}, "shortest_distances_of_other_pairs_Å": {"K–S": 3.39, "K–K": 3.47}, "lowest_mixture_of_other_formulas": [{"formula": "K2SO4", "space_group": "Pnma", "share_of_atoms": 0.7, "formation_energy_eV_per_atom": -2.047, "structure_is_from": "the Materials Project"}, {"formula": "(NH4)2SO4", "space_group": "Pna2_1", "share_of_atoms": 0.25, "formation_energy_eV_per_atom": -0.886, "structure_is_from": "the Materials Project"}, {"formula": "N2", "space_group": "Pa-3", "share_of_atoms": 0.033, "formation_energy_eV_per_atom": -0.016, "structure_is_from": "the Materials Project"}, {"formula": "S", "share_of_atoms": 0.017}], "energy_above_that_mixture_meV_per_atom": 92}, "measured": ["Measured at an unlisted temperature: a = 6.762 Å, b = 7.978 Å, c = 8.126 Å, α = 97.86°, β = 90.98° and γ = 103.36° (Barbier et al., Acta Crystallographica B, 1979; COD 1004041). The relaxed volume is 1.1% smaller. In the measured cell, the relaxed fractional coordinates put every atom but H within 0.12 Å of its measured place, and every H within 0.31 Å. A measured place of H is often rough, above all where it was found with X-rays, which hardly see H and put it too near the atom that it is bonded to.", "Measured: volume 14.07 Å³/atom (diffraction)."], "notes_on_the_results": {"notes": ["DFT reaches this structure both by itself and after a learned potential has taken the relaxation's first steps. No distortion of lower symmetry was looked for, except any that an order of spins or orbitals brings, so the crystal may be unstable against one.", "Through its 1 N and 3 O, each S shares a corner with 1 S (S–N–S 120°). That count leaves out K.", "The formation energy is relative to bcc K, N₂ molecules, H₂ molecules, orthorhombic S₈ and O₂ molecules.", "The relaxed crystal is itself among the listed phases, one from the Materials Project, and the Materials Project or the COD lists a sample in its space group.", "No moments survive from a start with parallel spins.", "The band gap is indirect, from the zone-boundary point k = (0.5, 0, 0) to Γ. The least direct gap lies at Γ. Here k is in the reciprocal axes of the conventional cell."]}, "run_times": {"relaxation_and_ground_state": ["The learned potential PET-MAD, first guess at the structure, which DFT may not use (30 atoms): 15 s on 4 vCPUs (Intel Xeon).", "r²SCAN single point, 3 runs (30 atoms): from 12 s to 15 s (both of those: 24 k-points, spin-polarised) on 16 vCPUs (AMD EPYC), summing to 40 s.", "r²SCAN relaxation, 2 runs (30 atoms): 17 s (24 k-points, 6 steps) and 28 s (18 k-points, 9 steps) on 16 vCPUs (AMD EPYC).", "r²SCAN single point with band energies, 2 runs (30 atoms, 24 k-points): 13 s (bands at 29 k-points) and 24 s (bands at 104 k-points) on 16 vCPUs (AMD EPYC).", "Together these used 34 vCPU-minutes."]}}